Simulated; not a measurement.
{"material": "amorphous SiO₂/largely crystalline HfO₂ with an oxide layer of 50% La and 50% Pr", "family": "dipole layers between amorphous silica and largely crystalline hafnia", "design": {"dopant": "Pr", "codopant": "La", "share": 50}, "added_cations_1e14_per_cm2": {"La": 3.63, "Pr": 3.63}, "method": "Learned potentials made this structure. NEP89 quenched the two films, and PET-MAD relaxed them, and then, with every mass set to 25 u, melted the middle of the stack at 5000 K, held it at 3200 K for 4.5 ps, cooled it to 1400 K in 9 ps and then to 100 K, and relaxed it. r²SCAN in our DFT code at 500 eV (PAW, Γ point, dipole correction) then relaxed it for up to 12 steps, towards 0.12 eV/Å. Atoms tagged 0 stayed where the potentials put them, and those tagged 2 moved as one body. The undoped stacks' and crystalline oxides' values were calculated beforehand in our DFT code, with the same PAW files. A threshold shift is the vacuum step of a blank, which is the same stack with a layer of HfO₂, less this stack's. The learned potential is poor for open 4f shells, so it melted La in place of Pr, and only the DFT relaxation tells the two apart. There Pr is trivalent, with its 4f electrons held in the core, so their levels are left out of the gap.", "check_against_measurements": "This method missed its check: for six elements, differences between mean shifts were 0.32 V off, where 0.25 was allowed and predicting no change gives 0.44. That supports a large change's direction, and not its size. The other quantities are unchecked. No measured shift was compared for Pr.", "limits": "There is no silicon channel, gate metal or fixed charge, and the layer was put at the interface by hand. The potentials have no explicit long-range electrostatics. PET-MAD's energies favour large dipoles more than r²SCAN's do, so it probably exaggerates differences between layers. The slab's free faces can set its gap. The melt's height is fixed by an assumed volume for each oxide, which the added thickness mostly repeats.", "note": "This is one small glass. Its step scatters from glass to glass by 0.6 to 1.2 V, depending on the layer, so only the mean of many is a prediction. A state's shares are as our DFT code divides it among the atoms, and another division would give other shares.", "caution": "Some of these results are doubtful; see the notes after them.", "zero_of_the_shifts": "The blank only adds HfO₂ to HfO₂, which should shift nothing, yet its vacuum step lies 0.26 ± 0.05 V from that of the stack with no layer, for an unknown cause. So the zero of these shifts is unsure by about that much, and those from the blank were mostly more negative than the measured ones.", "threshold_shift_of_all_cells_V": {"mean": -0.665, "standard_error": 0.074, "cells": 126, "mean_from_the_stack_with_no_layer": -0.4}, "r2SCAN": {"vacuum_step_hafnia_less_silica_eV": 0.053, "slab_gap_eV": 3.534, "highest_filled_state_shares": {"Si": 0.0, "O": 0.93, "Hf": 0.06, "Pr": 0.01, "La": 0.01}, "lowest_empty_state_shares": {"Si": 0.12, "O": 0.63, "Hf": 0.0, "Pr": 0.19, "La": 0.05}, "threshold_shift_V": -1.894, "largest_force_left_eV_per_angstrom": 0.06, "dopants": {"La": {"effective_coordination_number": 4.77, "oxygen_bond_angstrom": 2.399, "share_of_its_oxygens_on_Si": 0.26, "share_of_its_oxygens_on_Hf": 0.58}, "Pr": {"effective_coordination_number": 4.34, "oxygen_bond_angstrom": 2.362, "share_of_its_oxygens_on_Si": 0.44, "share_of_its_oxygens_on_Hf": 0.38}}, "Si_O_Si_bridges": 44, "oxygens_on_one_Si": 8, "O_O_bonds": 0}, "structure_from_the_learned_potentials": {"cell_angstrom": [10.5, 10.5, 30.0], "elements": "Si O O O O Si Si O O O Si O Si O O Si Si O Si Si O O O O O O O Si O O Si O O O O O O O Si O Si Si O O Si O Si O O O O Si O O O O Si O O O Si O O Si O O Si O O Si Si Si O O O O Hf O O Hf Hf O O O O O Hf O O O O O Hf O O O Hf O O O O O O Hf O O Hf Hf Hf O O O O O Hf O O Hf Hf Hf O O Hf O O Hf O O O O Hf Hf O O Hf O Hf O Hf Hf O Hf Hf O O O O O Pr La O O O O Pr La La Pr O O O La Pr O", "tags": "11111010010010001101010101001101001111001001101010010010000111100101101111211121121112111212112221221111212212122111111222222121212211222212222211111111111111111111", "positions_angstrom": [[9.169, 4.655, 11.791], [9.348, 6.125, 11.075], [2.764, 8.493, 10.97], [8.732, 8.516, 10.375], [8.075, 4.837, 12.91], [1.683, 9.349, 6.122], [9.123, 7.031, 9.762], [3.358, 4.165, 8.717], [4.925, 0.256, 5.879], [8.668, 9.958, 12.672], [9.61, 0.079, 6.306], [5.833, 0.377, 8.346], [3.285, 1.859, 11.597], [0.012, 7.313, 8.998], [5.95, 8.423, 5.55], [5.747, 9.278, 8.616], [8.337, 2.038, 10.252], [2.706, 0.403, 12.071], [7.364, 8.308, 6.394], [6.192, 1.788, 12.645], [2.105, 6.207, 7.965], [0.114, 4.476, 12.534], [8.967, 1.576, 6.128], [6.635, 2.79, 13.824], [4.511, 8.769, 7.671], [5.335, 8.714, 10.098], [7.072, 8.589, 7.977], [4.584, 9.181, 6.076], [9.249, 0.691, 10.494], [3.68, 1.503, 18.842], [1.116, 0.447, 8.427], [4.64, 2.283, 12.346], [8.209, 4.13, 6.818], [3.106, 8.949, 5.399], [2.677, 8.533, 13.953], [2.129, 2.924, 11.927], [7.002, 1.902, 11.196], [5.392, 8.624, 14.494], [8.014, 2.541, 7.05], [8.266, 6.064, 8.718], [6.188, 10.051, 14.592], [0.682, 6.831, 7.593], [0.907, 7.991, 6.515], [0.403, 9.304, 11.76], [9.093, 10.289, 14.239], [1.533, 2.036, 8.412], [9.358, 9.758, 11.256], [8.243, 2.182, 8.622], [1.654, 5.131, 10.493], [2.145, 10.183, 7.434], [6.48, 2.259, 6.642], [1.874, 9.796, 11.234], [10.131, 0.107, 7.863], [10.202, 5.732, 6.937], [6.136, 0.237, 13.096], [7.892, 6.78, 6.225], [8.597, 5.654, 7.169], [3.987, 2.076, 7.452], [8.492, 9.428, 5.986], [7.747, 9.667, 14.973], [1.659, 4.462, 12.002], [3.883, 6.416, 9.943], [9.04, 3.426, 10.74], [5.31, 1.259, 7.083], [0.48, 10.253, 5.428], [3.582, 1.87, 10.014], [3.064, 2.584, 8.65], [1.401, 10.455, 9.881], [4.645, 7.379, 12.341], [2.675, 5.5, 9.285], [4.2, 7.754, 10.806], [4.103, 7.805, 13.905], [0.217, 0.411, 20.883], [5.732, 0.248, 18.808], [1.947, 9.277, 22.788], [0.357, 9.014, 17.255], [7.174, 9.296, 19.144], [3.571, 9.211, 16.987], [8.946, 9.277, 22.786], [3.706, 9.77, 18.86], [1.779, 6.739, 20.484], [3.698, 8.951, 24.6], [1.569, 3.097, 19.496], [0.036, 6.256, 15.224], [9.26, 2.97, 19.422], [1.943, 1.304, 22.586], [0.091, 4.319, 18.786], [0.126, 5.373, 20.867], [3.705, 5.659, 20.741], [5.446, 4.025, 22.786], [7.128, 2.584, 20.594], [8.947, 4.029, 22.79], [5.64, 6.662, 20.451], [5.044, 8.217, 19.316], [3.696, 1.258, 24.54], [0.195, 6.51, 24.551], [3.698, 10.39, 23.07], [8.888, 5.487, 18.742], [7.197, 6.509, 24.546], [1.948, 4.029, 22.785], [1.7, 0.205, 18.747], [7.148, 0.091, 20.966], [3.719, 0.072, 20.935], [5.312, 1.604, 20.423], [0.199, 3.699, 24.599], [2.286, 8.381, 19.551], [5.446, 7.804, 24.176], [0.196, 10.392, 23.071], [7.292, 4.041, 19.118], [7.195, 3.699, 24.601], [9.362, 1.315, 14.624], [0.196, 8.952, 24.599], [8.944, 1.305, 22.589], [3.649, 2.777, 20.984], [3.398, 4.066, 19.327], [5.996, 5.736, 18.731], [0.069, 3.855, 16.854], [8.765, 1.35, 20.501], [8.952, 6.733, 20.43], [8.946, 7.805, 24.177], [8.948, 6.556, 22.592], [3.698, 6.509, 24.548], [5.446, 2.553, 24.176], [5.444, 1.304, 22.59], [0.196, 1.259, 24.542], [2.133, 1.401, 20.412], [7.195, 8.95, 24.6], [0.117, 7.94, 20.753], [5.444, 6.552, 22.593], [7.243, 7.899, 20.656], [8.947, 2.554, 24.175], [1.946, 7.806, 24.18], [7.276, 3.21, 17.258], [7.269, 5.344, 20.938], [0.197, 5.144, 23.077], [5.448, 9.275, 22.784], [3.697, 5.142, 23.075], [7.197, 1.258, 24.547], [0.203, 9.378, 19.23], [7.197, 5.141, 23.074], [1.945, 6.556, 22.595], [1.947, 2.554, 24.172], [7.198, 10.392, 23.073], [3.696, 3.7, 24.6], [2.418, 5.304, 13.114], [2.641, 2.054, 15.722], [9.026, 8.071, 18.865], [5.342, 3.324, 19.166], [2.038, 4.205, 15.691], [4.967, 2.178, 16.966], [8.877, 0.044, 18.985], [3.661, 4.279, 17.296], [1.805, 5.571, 18.832], [4.158, 6.449, 14.792], [5.873, 5.107, 13.616], [0.727, 7.217, 13.49], [1.835, 10.326, 15.963], [9.108, 7.74, 16.516], [10.281, 9.239, 14.627], [6.954, 8.426, 17.321], [5.531, 0.512, 15.635], [5.234, 7.05, 16.927], [8.536, 3.502, 15.437], [6.843, 5.536, 15.44]]}, "structure_after_r2SCAN": {"cell_angstrom": [10.5, 10.5, 30.0], "elements": "Si O O O O Si Si O O O Si O Si O O Si Si O Si Si O O O O O O O Si O O Si O O O O O O O Si O Si Si O O Si O Si O O O O Si O O O O Si O O O Si O O Si O O Si O O Si Si Si O O O O Hf O O Hf Hf O O O O O Hf O O O O O Hf O O O Hf O O O O O O Hf O O Hf Hf Hf O O O O O Hf O O Hf Hf Hf O O Hf O O Hf O O O O Hf Hf O O Hf O Hf O Hf Hf O Hf Hf O O O O O Pr La O O O O Pr La La Pr O O O La Pr O", "tags": "11111010010010001101010101001101001111001001101010010010000111100101101111211121121112111212112221221111212212122111111222222121212211222212222211111111111111111111", "positions_angstrom": [[9.15, 4.607, 11.727], [9.405, 6.092, 11.052], [2.752, 8.452, 10.832], [8.692, 8.48, 10.352], [8.004, 4.796, 12.776], [1.683, 9.349, 6.122], [9.127, 7.014, 9.763], [3.358, 4.165, 8.717], [4.925, 0.256, 5.879], [8.612, 9.893, 12.622], [9.61, 0.079, 6.306], [5.833, 0.377, 8.346], [3.26, 1.771, 11.552], [0.012, 7.313, 8.998], [5.95, 8.423, 5.55], [5.747, 9.278, 8.616], [8.321, 2.003, 10.244], [2.708, 0.311, 12.032], [7.364, 8.308, 6.394], [6.149, 1.743, 12.615], [2.105, 6.207, 7.965], [0.073, 4.371, 12.478], [8.967, 1.576, 6.128], [6.563, 2.753, 13.798], [4.511, 8.769, 7.671], [5.349, 8.701, 10.091], [7.072, 8.589, 7.977], [4.584, 9.181, 6.076], [9.221, 0.648, 10.468], [3.486, 1.297, 18.722], [1.116, 0.447, 8.427], [4.597, 2.229, 12.307], [8.209, 4.13, 6.818], [3.106, 8.949, 5.399], [2.568, 8.35, 13.793], [2.063, 2.816, 11.803], [6.982, 1.889, 11.176], [5.289, 8.522, 14.33], [8.014, 2.541, 7.05], [8.266, 6.064, 8.718], [6.093, 9.927, 14.485], [0.682, 6.831, 7.593], [0.907, 7.991, 6.515], [0.372, 9.231, 11.717], [8.992, 10.166, 14.206], [1.533, 2.036, 8.412], [9.334, 9.715, 11.232], [8.243, 2.182, 8.622], [1.694, 5.142, 10.53], [2.145, 10.183, 7.434], [6.48, 2.259, 6.642], [1.848, 9.718, 11.204], [10.131, 0.107, 7.863], [10.202, 5.732, 6.937], [6.113, 0.18, 13.014], [7.892, 6.78, 6.225], [8.597, 5.654, 7.169], [3.987, 2.076, 7.452], [8.492, 9.428, 5.986], [7.636, 9.504, 14.887], [1.631, 4.352, 11.99], [3.927, 6.404, 9.835], [9.045, 3.393, 10.668], [5.31, 1.259, 7.083], [0.48, 10.253, 5.428], [3.597, 1.81, 9.973], [3.064, 2.584, 8.65], [1.366, 10.443, 9.878], [4.579, 7.238, 12.245], [2.675, 5.5, 9.285], [4.193, 7.719, 10.737], [4.014, 7.668, 13.794], [0.039, 0.178, 20.741], [5.538, 0.039, 18.708], [1.762, 9.04, 22.654], [0.2, 8.71, 17.157], [6.998, 9.089, 19.044], [3.412, 8.982, 16.879], [8.761, 9.04, 22.652], [3.532, 9.551, 18.758], [1.6, 6.513, 20.36], [3.512, 8.714, 24.467], [1.392, 2.873, 19.352], [-0.256, 6.036, 15.077], [9.089, 2.76, 19.317], [1.758, 1.067, 22.452], [-0.084, 4.11, 18.688], [-0.059, 5.137, 20.725], [3.523, 5.432, 20.618], [5.261, 3.788, 22.653], [6.956, 2.347, 20.464], [8.762, 3.792, 22.656], [5.458, 6.442, 20.341], [4.861, 8.004, 19.22], [3.511, 1.021, 24.407], [0.01, 6.273, 24.417], [3.513, 10.152, 22.936], [8.706, 5.273, 18.598], [7.012, 6.272, 24.412], [1.763, 3.791, 22.651], [1.522, -0.028, 18.593], [6.984, -0.141, 20.835], [3.527, -0.151, 20.804], [5.131, 1.388, 20.309], [0.014, 3.462, 24.466], [2.113, 8.165, 19.457], [5.261, 7.567, 24.043], [0.01, 10.154, 22.937], [7.114, 3.819, 19.012], [7.01, 3.462, 24.468], [9.258, 1.184, 14.608], [0.011, 8.715, 24.466], [8.759, 1.068, 22.456], [3.454, 2.561, 20.858], [3.224, 3.85, 19.208], [5.807, 5.522, 18.626], [-0.071, 3.655, 16.743], [8.596, 1.123, 20.368], [8.759, 6.506, 20.301], [8.761, 7.568, 24.043], [8.763, 6.319, 22.458], [3.513, 6.271, 24.415], [5.261, 2.316, 24.042], [5.259, 1.067, 22.456], [0.011, 1.021, 24.409], [1.942, 1.184, 20.28], [7.01, 8.713, 24.467], [-0.07, 7.699, 20.614], [5.259, 6.315, 22.459], [7.06, 7.67, 20.543], [8.762, 2.316, 24.042], [1.76, 7.569, 24.046], [7.104, 3.025, 17.147], [7.088, 5.115, 20.809], [0.012, 4.906, 22.943], [5.262, 9.038, 22.65], [3.512, 4.905, 22.941], [7.012, 1.02, 24.413], [0.023, 9.133, 19.098], [7.012, 4.904, 22.941], [1.76, 6.319, 22.462], [1.762, 2.316, 24.038], [7.013, 10.154, 22.939], [3.511, 3.462, 24.466], [2.351, 5.09, 13.192], [2.507, 1.84, 15.612], [8.813, 7.861, 18.751], [5.163, 3.111, 19.066], [1.903, 3.988, 15.594], [4.812, 1.988, 16.87], [8.696, -0.165, 18.838], [3.523, 4.12, 17.168], [1.632, 5.354, 18.706], [4.118, 6.321, 14.682], [5.874, 5.053, 13.604], [0.563, 7.061, 13.455], [1.651, 10.145, 15.937], [8.855, 7.528, 16.407], [10.15, 9.075, 14.566], [6.749, 8.266, 17.202], [5.407, 0.362, 15.52], [5.042, 6.887, 16.869], [8.465, 3.429, 15.411], [6.915, 5.522, 15.422]]}, "notes_on_the_results": {"known_limit": "Where our DFT code holds a lanthanide's 4f shell in the core, it uses pslibrary's PAW files with an added f projector. That projector was set by agreement with VASP, so a repeat in VASP isn't wholly independent. "}, "run_times": ["melt and quench of 2 cells with the learned potential PET-MAD, 64 runs (164 atoms): 2,612 to 6,873 s each on 4 vCPUs (AMD EPYC, Intel Xeon).", "r²SCAN relaxation in our DFT code, 126 runs (164 atoms): 172 to 1,145 s each on 16 vCPUs (AMD EPYC, Intel Xeon).", "HSE06 single point in our DFT code, 4 runs (164 atoms): 485 to 807 s each on 16 vCPUs (AMD EPYC, Intel Xeon)."]}